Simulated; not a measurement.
{"material": "amorphous SiO₂/largely crystalline HfO₂ with an oxide layer of 75% Nb and 25% Ge", "family": "dipole layers between amorphous silica and largely crystalline hafnia", "design": {"dopant": "Ge", "codopant": "Nb", "share": 75}, "added_cations_1e14_per_cm2": {"Ge": 1.81, "Nb": 5.44}, "method": "Learned potentials made this structure. NEP89 quenched the two films, and PET-MAD relaxed them, and then, with every mass set to 25 u, melted the middle of the stack at 5000 K, held it at 3200 K for 4.5 ps, cooled it to 1400 K in 9 ps and then to 100 K, and relaxed it. r²SCAN at 500 eV (PAW, Γ point, dipole correction) then relaxed it for up to 12 steps, towards 0.12 eV/Å. Atoms tagged 0 stayed where the potentials put them, and those tagged 2 moved as one body. The undoped stacks' and crystalline oxides' values were calculated beforehand in the DFT code, with the same PAW files. A threshold shift is the vacuum step of a blank, which is the same stack with a layer of HfO₂, less this stack's.", "check_against_measurements": "This method missed its check: for six elements, differences between mean shifts were 0.32 V off, where 0.25 was allowed and predicting no change gives 0.44. That supports a large change's direction, and not its size. The other quantities are unchecked. No measured shift was compared for Ge. No measured shift was compared for Nb.", "limits": "There is no silicon channel, gate metal or fixed charge, and the layer was put at the interface by hand. The potentials have no explicit long-range electrostatics. PET-MAD's energies favour large dipoles more than r²SCAN's do, so it probably exaggerates differences between layers. The slab's free faces can set its gap. The melt's height is fixed by an assumed volume for each oxide, which the added thickness mostly repeats.", "note": "This is one small glass. Its step scatters from glass to glass by 0.6 to 1.2 V, depending on the layer, so only the mean of many is a prediction. A state's shares are as the DFT code divides it among the atoms, and another division would give other shares.", "zero_of_the_shifts": "The blank only adds HfO₂ to HfO₂, which should shift nothing, yet its vacuum step lies 0.26 ± 0.05 V from that of the stack with no layer, for an unknown cause. So the zero of these shifts is unsure by about that much, and those from the blank were mostly more negative than the measured ones. This layer's mean shift is negative from the blank and positive from the stack with no layer, so the calculation doesn't show which way it moves a threshold.", "threshold_shift_of_all_cells_V": {"mean": -0.16, "standard_error": 0.061, "cells": 126, "mean_from_the_stack_with_no_layer": 0.1}, "r2SCAN": {"vacuum_step_hafnia_less_silica_eV": -0.969, "slab_gap_eV": 2.749, "highest_filled_state_shares": {"Si": 0.0, "O": 0.94, "Hf": 0.06, "Nb": 0.0, "Ge": 0.0}, "lowest_empty_state_shares": {"Si": 0.0, "O": 0.32, "Hf": 0.02, "Nb": 0.65, "Ge": 0.0}, "threshold_shift_V": -0.558, "largest_force_left_eV_per_angstrom": 0.097, "dopants": {"Ge": {"effective_coordination_number": 3.97, "oxygen_bond_angstrom": 1.736, "share_of_its_oxygens_on_Si": 0.75, "share_of_its_oxygens_on_Hf": 0.12}, "Nb": {"effective_coordination_number": 5.32, "oxygen_bond_angstrom": 1.963, "share_of_its_oxygens_on_Si": 0.19, "share_of_its_oxygens_on_Hf": 0.62}}, "Si_O_Si_bridges": 41, "oxygens_on_one_Si": 14, "O_O_bonds": 0}, "structure_from_the_learned_potentials": {"cell_angstrom": [10.5, 10.5, 30.0], "elements": "Si Si O O Si O Si O Si Si O O O O O O Si O O Si O O Si O O O O O Si O O O O Si O O Si Si O O Si O Si Si O O Si Si O O O O O O Si O O O O O O O Si O O Si O Si Si O O Si O O O Hf Hf O Hf Hf O Hf Hf O O O O O O Hf O O O O O O O O O Hf Hf O O O Hf Hf O O O Hf O O O O Hf O Hf O O Hf Hf O Hf Hf Hf Hf O O O O O Hf O Hf O O O O O Hf O O O Hf Nb O O Ge O Nb O Ge O Nb O Nb Nb O O Nb O O O O O O O O O O O", "tags": "101011110001111000100001101100000001100111100011101010011100011000010001112212221112122122111221222121121112122221211122121121211122221121211122111111111111111111111111111", "positions_angstrom": [[9.695, 4.691, 13.107], [3.743, 7.962, 6.348], [6.368, 9.556, 17.283], [6.683, 7.696, 8.243], [1.99, 5.282, 13.533], [1.213, 7.761, 9.714], [4.521, 1.403, 12.584], [2.73, 5.638, 9.407], [7.82, 4.75, 7.401], [2.595, 2.684, 7.677], [5.491, 1.182, 6.514], [9.826, 1.01, 13.665], [9.652, 7.695, 15.886], [10.361, 2.154, 16.041], [6.577, 9.728, 10.045], [7.615, 5.301, 8.919], [2.109, 6.927, 8.657], [10.08, 1.79, 8.514], [6.476, 6.597, 10.768], [6.416, 6.373, 9.127], [4.412, 10.348, 8.476], [3.906, 3.559, 7.996], [4.159, 0.345, 6.94], [3.392, 0.53, 13.344], [7.531, 8.909, 12.446], [9.396, 4.462, 7.237], [9.008, 10.361, 15.991], [4.757, 0.832, 11.072], [6.806, 7.455, 6.631], [1.114, 6.364, 7.525], [6.284, 1.548, 9.011], [2.072, 2.208, 9.113], [2.573, 7.153, 5.496], [4.028, 4.717, 9.117], [5.128, 5.672, 8.464], [0.67, 5.162, 12.555], [0.015, 8.831, 9.474], [6.64, 1.864, 7.445], [7.368, 5.939, 6.375], [3.388, 5.378, 12.656], [9.633, 1.693, 12.193], [8.466, 5.636, 12.506], [6.424, 8.489, 13.49], [9.496, 8.738, 6.703], [3.752, 9.564, 6.048], [1.523, 3.654, 7.004], [9.305, 1.29, 15.212], [0.746, 1.336, 9.56], [4.424, 4.042, 10.475], [0.493, 5.216, 5.308], [6.32, 6.807, 13.459], [6.892, 3.44, 7.168], [3.89, 2.878, 12.634], [9.544, 8.254, 8.264], [1.056, 6.641, 5.933], [9.47, 8.998, 10.694], [4.908, 8.92, 13.269], [0.381, 1.584, 11.125], [3.296, 7.754, 7.912], [2.926, 1.389, 6.787], [8.011, 1.134, 7.048], [0.844, 10.228, 9.292], [4.397, 4.269, 12.054], [10.473, 7.84, 5.751], [5.292, 7.533, 6.015], [9.605, 1.288, 7.02], [10.063, 10.273, 6.638], [5.446, 0.345, 9.676], [0.107, 3.94, 6.3], [7.954, 8.522, 6.161], [10.096, 2.412, 5.911], [6.906, 5.862, 12.18], [0.479, 2.263, 20.942], [3.053, 4.204, 19.015], [1.867, 4.029, 22.875], [8.587, 0.528, 24.257], [1.121, 7.503, 16.02], [4.586, 7.534, 22.682], [3.34, 0.53, 24.267], [6.001, 2.28, 23.156], [3.096, 9.208, 20.811], [9.572, 7.478, 20.598], [0.764, 3.928, 16.036], [9.838, 4.033, 22.671], [0.863, 0.488, 19.093], [9.837, 0.531, 22.675], [4.636, 2.284, 24.633], [7.003, 8.817, 14.931], [4.586, 0.534, 22.679], [0.754, 5.78, 23.157], [1.898, 6.596, 14.43], [1.733, 8.887, 17.348], [8.462, 2.257, 21.005], [9.835, 7.532, 22.672], [1.866, 7.532, 22.877], [2.051, 4.013, 14.568], [9.884, 2.283, 24.631], [7.444, 9.281, 24.681], [7.444, 5.776, 24.686], [4.129, 3.488, 17.304], [6.001, 9.28, 23.159], [3.536, 10.166, 18.649], [8.368, 8.403, 18.342], [2.194, 2.281, 24.692], [4.403, 7.422, 20.577], [4.325, 0.401, 20.585], [3.222, 2.072, 20.367], [2.195, 9.281, 24.691], [4.398, 7.845, 15.863], [3.339, 7.531, 24.268], [7.116, 0.53, 22.865], [4.586, 4.038, 22.681], [1.866, 0.531, 22.878], [8.297, 0.575, 19.056], [0.754, 2.28, 23.16], [5.757, 9.245, 21.049], [4.471, 4.109, 20.563], [5.631, 5.754, 20.965], [9.886, 9.277, 24.631], [8.59, 7.527, 24.258], [7.11, 2.273, 19.499], [7.443, 2.278, 24.68], [9.731, 0.578, 20.565], [1.652, 2.422, 19.18], [0.753, 9.28, 23.16], [1.726, 5.817, 19.308], [7.116, 4.031, 22.866], [3.133, 5.819, 20.823], [5.714, 2.381, 21.088], [0.487, 5.798, 21.002], [7.113, 7.528, 22.873], [3.339, 4.03, 24.268], [9.885, 5.778, 24.628], [8.589, 4.028, 24.256], [8.293, 3.681, 18.906], [5.58, 8.058, 18.948], [4.636, 5.781, 24.643], [0.482, 4.082, 19.054], [2.193, 5.781, 24.688], [9.444, 4.114, 20.474], [8.49, 5.898, 20.51], [7.012, 6.718, 16.497], [4.638, 9.283, 24.637], [5.999, 5.778, 23.164], [1.77, 9.169, 19.248], [1.263, 5.732, 17.068], [9.32, 3.251, 12.445], [6.32, 2.61, 14.837], [7.916, 2.117, 15.201], [3.542, 9.571, 14.535], [5.86, 0.534, 19.286], [7.984, 9.832, 11.067], [2.22, 2.742, 17.183], [5.717, 6.1, 15.499], [6.348, 4.417, 14.855], [4.565, 8.992, 17.453], [8.206, 8.715, 16.431], [5.913, 1.576, 13.443], [5.453, 3.459, 18.816], [7.042, 9.455, 19.402], [0.46, 9.332, 20.963], [4.438, 5.269, 16.559], [5.206, 2.344, 16.12], [9.855, 4.646, 14.72], [1.838, 9.074, 14.735], [0.535, 7.568, 19.164], [4.076, 10.367, 16.093], [5.974, 4.556, 12.326], [3.125, 7.49, 18.885], [8.386, 9.223, 20.774], [8.357, 0.988, 11.445]]}, "structure_after_r2SCAN": {"cell_angstrom": [10.5, 10.5, 30.0], "elements": "Si Si O O Si O Si O Si Si O O O O O O Si O O Si O O Si O O O O O Si O O O O Si O O Si Si O O Si O Si Si O O Si Si O O O O O O Si O O O O O O O Si O O Si O Si Si O O Si O O O Hf Hf O Hf Hf O Hf Hf O O O O O O Hf O O O O O O O O O Hf Hf O O O Hf Hf O O O Hf O O O O Hf O Hf O O Hf Hf O Hf Hf Hf Hf O O O O O Hf O Hf O O O O O Hf O O O Hf Nb O O Ge O Nb O Ge O Nb O Nb Nb O O Nb O O O O O O O O O O O", "tags": "101011110001111000100001101100000001100111100011101010011100011000010001112212221112122122111221222121121112122221211122121121211122221121211122111111111111111111111111111", "positions_angstrom": [[9.655, 4.546, 13.023], [3.743, 7.962, 6.348], [6.295, 9.263, 17.196], [6.683, 7.696, 8.243], [1.934, 5.084, 13.45], [1.227, 7.762, 9.717], [4.515, 1.284, 12.536], [2.734, 5.64, 9.409], [7.82, 4.75, 7.401], [2.595, 2.684, 7.677], [5.491, 1.182, 6.514], [9.808, 0.873, 13.642], [9.59, 7.568, 15.814], [10.27, 2.019, 16.028], [6.591, 9.688, 9.987], [7.615, 5.301, 8.919], [2.109, 6.927, 8.657], [10.08, 1.79, 8.514], [6.447, 6.554, 10.762], [6.416, 6.373, 9.127], [4.412, 10.348, 8.476], [3.906, 3.559, 7.996], [4.159, 0.345, 6.94], [3.381, 0.42, 13.292], [7.528, 8.706, 12.343], [9.396, 4.462, 7.237], [8.982, 10.196, 15.967], [4.729, 0.744, 11.024], [6.806, 7.455, 6.631], [1.114, 6.364, 7.525], [6.284, 1.548, 9.011], [2.072, 2.208, 9.113], [2.573, 7.153, 5.496], [4.028, 4.717, 9.117], [5.128, 5.672, 8.464], [0.646, 4.919, 12.441], [0.035, 8.827, 9.462], [6.64, 1.864, 7.445], [7.368, 5.939, 6.375], [3.368, 5.238, 12.638], [9.595, 1.572, 12.181], [8.466, 5.531, 12.414], [6.404, 8.352, 13.401], [9.496, 8.738, 6.703], [3.752, 9.564, 6.048], [1.523, 3.654, 7.004], [9.259, 1.118, 15.187], [0.748, 1.323, 9.552], [4.393, 3.974, 10.445], [0.493, 5.216, 5.308], [6.322, 6.67, 13.42], [6.892, 3.44, 7.168], [3.91, 2.767, 12.614], [9.544, 8.254, 8.264], [1.056, 6.641, 5.933], [9.507, 8.986, 10.686], [4.898, 8.778, 13.114], [0.352, 1.52, 11.117], [3.296, 7.754, 7.912], [2.926, 1.389, 6.787], [8.011, 1.134, 7.048], [0.86, 10.221, 9.25], [4.396, 4.158, 12.024], [10.473, 7.84, 5.751], [5.292, 7.533, 6.015], [9.605, 1.288, 7.02], [10.063, 10.273, 6.638], [5.465, 0.316, 9.65], [0.107, 3.94, 6.3], [7.954, 8.522, 6.161], [10.096, 2.412, 5.911], [6.901, 5.759, 12.128], [0.343, 2.091, 20.709], [2.931, 3.991, 18.841], [1.723, 3.839, 22.673], [8.443, 0.338, 24.055], [1.058, 7.376, 15.861], [4.441, 7.344, 22.48], [3.196, 0.34, 24.064], [5.857, 2.09, 22.954], [2.942, 9.009, 20.636], [9.442, 7.333, 20.336], [0.675, 3.787, 15.97], [9.694, 3.843, 22.469], [0.78, 0.267, 18.881], [9.692, 0.341, 22.473], [4.492, 2.094, 24.431], [6.975, 8.732, 14.826], [4.442, 0.344, 22.477], [0.61, 5.59, 22.955], [1.759, 6.415, 14.3], [1.923, 8.675, 17.142], [8.33, 2.084, 20.81], [9.691, 7.342, 22.47], [1.722, 7.342, 22.675], [1.992, 3.841, 14.509], [9.74, 2.093, 24.429], [7.3, 9.091, 24.479], [7.3, 5.586, 24.484], [4.038, 3.287, 17.124], [5.857, 9.09, 22.957], [3.482, 9.994, 18.529], [8.344, 8.18, 18.291], [2.049, 2.091, 24.49], [4.327, 7.2, 20.401], [4.248, 0.258, 20.395], [3.084, 1.879, 20.184], [2.05, 9.091, 24.489], [4.369, 7.596, 15.676], [3.194, 7.341, 24.066], [6.972, 0.34, 22.663], [4.442, 3.848, 22.479], [1.722, 0.341, 22.676], [8.207, 0.383, 18.857], [0.609, 2.09, 22.958], [5.614, 9.064, 20.846], [4.351, 3.907, 20.369], [5.522, 5.542, 20.774], [9.741, 9.087, 24.429], [8.446, 7.337, 24.056], [7.024, 2.084, 19.293], [7.299, 2.088, 24.478], [9.594, 0.389, 20.367], [1.538, 2.226, 18.975], [0.608, 9.09, 22.958], [1.617, 5.614, 19.095], [6.972, 3.841, 22.664], [3.022, 5.646, 20.602], [5.572, 2.159, 20.882], [0.367, 5.602, 20.758], [6.969, 7.338, 22.671], [3.194, 3.84, 24.066], [9.741, 5.588, 24.426], [8.445, 3.838, 24.054], [8.196, 3.503, 18.69], [5.518, 7.792, 18.793], [4.492, 5.591, 24.441], [0.368, 3.897, 18.78], [2.049, 5.591, 24.486], [9.334, 3.949, 20.255], [8.389, 5.732, 20.31], [6.995, 6.549, 16.386], [4.494, 9.093, 24.435], [5.855, 5.588, 22.962], [1.703, 9.017, 19.109], [1.227, 5.61, 16.926], [9.208, 3.11, 12.423], [6.292, 2.433, 14.746], [7.855, 1.91, 15.174], [3.528, 9.401, 14.397], [5.778, 0.356, 19.093], [7.975, 9.729, 11.04], [2.148, 2.54, 17.006], [5.697, 5.914, 15.405], [6.341, 4.226, 14.767], [4.336, 8.647, 17.354], [8.115, 8.567, 16.371], [5.931, 1.412, 13.342], [5.344, 3.258, 18.642], [6.901, 9.254, 19.231], [0.328, 9.15, 20.76], [4.404, 5.076, 16.45], [5.107, 2.139, 15.953], [9.809, 4.523, 14.635], [1.822, 8.885, 14.539], [0.513, 7.427, 18.951], [4.057, 10.087, 16.004], [5.975, 4.451, 12.261], [3.146, 7.311, 18.664], [8.252, 9.065, 20.63], [8.317, 0.875, 11.444]]}, "run_times": ["melt and quench of 2 cells with the learned potential PET-MAD, 64 runs (171 atoms): 3,231 to 6,951 s each on 4 vCPUs (AMD EPYC).", "r²SCAN relaxation, 127 runs (171 atoms): 97 to 907 s each on 16 vCPUs (AMD EPYC, Intel Xeon).", "HSE06 single point, 4 runs (171 atoms): 388 to 1,281 s each on 16 vCPUs (AMD EPYC, Intel Xeon)."]}